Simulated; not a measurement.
{"formula": "Ta3Co8Al", "space_group": "P3m1", "property": "magnetic ground state among collinear orders", "method": {"name": "r²SCAN", "program": "dft", "known_error": "On metals of V to Ni other than oxides and halides in our tests, it told rightly whether a magnet has a net moment or is an antiferromagnet in 82 of 96, made strong magnets' net moments 14% too large on average, and gave moments to 13 of 22 that have no magnetic order. Its competing phases and elements may have used any of our builds. Put on one zero, their energies agreed within 0.13 meV per atom in nine of ten, but about one magnetic run in fifty ended in another state."}, "notes": ["The moments are spins alone, and a site's is that within a sphere whose radius is about 0.4 of its atom's shortest bond.", "A label such as Ta1 counts that element's sites, in the structure's order.", "The values with spin–orbit coupling rest on a further run, with no atom moved and the spins started along c. All the others leave it out.", "Moments that are too large can reverse the polarisation's sign, as they do in iron.", "r²SCAN puts the magnetic metals Cr, Fe and Co too low in energy beside many of their compounds, so one that has been made can seem unstable, most of all where that element is among its competing phases.", "In our tests r²SCAN made most magnetic metals' net moments too large, a few by over half. A weak moment can be several times too large, and even a large one may not be real."], "caution": "Some of these results are doubtful; see the notes after them.", "values": {"magnetic_order": "ferromagnetic", "kind_of_order_is_decided_in_this_method": false, "net_moment_μB_per_formula_unit": 12.56, "magnetisation_T": 0.97, "site_moments_μB": {"Ta1": -0.17, "Ta2": 0.24, "Ta3": 0.1, "Co1": 1.64, "Co2": 1.61, "Co3": 1.61, "Co4": 1.72}, "spin_polarisation_at_fermi_level_percent": -34, "with_spin_orbit": {"sizes_of_spin_moments_μB": {"Ta": {"from": 0.08, "to": 0.22}, "Co": {"from": 1.6, "to": 1.71}}, "net_spin_moment_μB_per_formula_unit": 12.41}, "without_it_on_the_same_k_points": {"sizes_of_spin_moments_μB": {"Ta": {"from": 0.09, "to": 0.24}, "Co": {"from": 1.6, "to": 1.71}}, "net_spin_moment_μB_per_formula_unit": 12.47}, "list_of_orders": [{"order": "parallel spins", "energy_meV_per_magnetic_atom": 0}, {"order": "spins opposed in all of the Co1–Co3 pairs at 2.40 Å, none of the Co2–Co3 pairs at 2.40 Å and none of the Co1–Co4 pairs at 2.43 Å", "energy_meV_per_magnetic_atom": 6.3}, {"order": "spins opposed in none of the Co1–Co3 pairs at 2.40 Å, all of the Co2–Co3 pairs at 2.40 Å and none of the Co1–Co4 pairs at 2.43 Å", "energy_meV_per_magnetic_atom": 12.4}]}, "structure": {"cell": {"a": 4.74, "c": 7.787}, "sites": [["Ta", "1a", 0, 0, 0], ["Ta", "1a", 0, 0, 0.3753], ["Ta", "1b", "1/3", "2/3", 0.5039], ["Co", "1c", "2/3", "1/3", 0.4339], ["Co", "1c", "2/3", "1/3", 0.9341], ["Co", "3d", 0.496, 0.504, 0.1842], ["Co", "3d", 0.8368, 0.1632, 0.6888], ["Al", "1b", "1/3", "2/3", 0.8794]], "relaxed_in": "r²SCAN", "starting_structure": "a guess, made by putting other elements into another crystal's structure, and relaxing or resizing it with learned potentials"}, "ground_state": {"method": "r²SCAN", "program": "dft", "energy_above_hull_meV_per_atom": 100}, "notes_on_the_results": {"notes": ["By their coarse meshes of k-points, the list's energies can be several meV off.", "The polarisation is averaged over about 0.1 eV, and is negative since it favours the minority spin.", "The magnetic order is undecided, since the lowest states are too close to rank with confidence. One of them has opposed spins and no net moment, and the values are for another.", "This is the lowest state found from 20 collinear starts. The list's distances and energies, per Co, are from rougher runs with fewer k-points, on the structure relaxed from parallel spins. With the two compared states relaxed and with the full k-points, the best other state lies 3.3 meV per Co higher. The list leaves out further states, from +17.2 up."]}}